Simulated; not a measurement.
{"formula": "Sr2ZnF6", "space_group": "Cmce", "property": "spin–orbit splittings at the band edges", "method": {"name": "r²SCAN with spin–orbit coupling", "program": "dft", "known_error": "In our tests on 11 semiconductors with no atom heavier than tellurium, r²SCAN's split-off energies were typically 5% under the measured ones (in Carrier and Wei, arXiv:cond-mat/0403409), while its gaps are usually too narrow, and its spin splittings have had only one test against measurement (Sakano et al., arXiv:1205.3005)."}, "notes": ["The bands, and so the gap, were made self-consistent with spin–orbit coupling, with no atom moved.", "The crystal has an inversion, which with time reversal keeps every level twofold, so no band's spins are split.", "Coordinates of k are in the reciprocal axes of the conventional cell.", "The remaining notes are on the crystal's structure and ground state.", "The gap of a halide in r²SCAN is typically 25 to 35% too narrow, by our tests."], "structure": {"cell": {"a": 5.466, "b": 15.97, "c": 5.764}, "sites": [["Sr", "8f", 0, 0.1586, 0.4989], ["Zn", "4a", 0, 0, 0], ["F", "8e", 0.25, 0.0414, 0.25], ["F", "8e", 0.25, 0.2428, 0.25], ["F", "8f", 0, 0.1147, 0.8986]], "relaxed_in": "r²SCAN", "starting_structure": "a calculated one from the Alexandria database"}, "values": {"r²SCAN_gap_without_the_coupling_eV": 5.55, "r²SCAN_gap_with_the_coupling_eV": 5.55, "valence_top_at": "zone-boundary point k = (0, 1, 0)", "conduction_bottom_at": "Γ", "valence_spin_splitting_meV": 0, "valence_spin_splitting_coefficient_α_eV_Å": 0, "conduction_spin_splitting_meV": 0, "conduction_spin_splitting_coefficient_α_eV_Å": 0}, "ground_state": {"method": "r²SCAN", "program": "dft", "energy_above_hull_meV_per_atom": 31, "magnetic_order": "none"}, "notes_on_the_results": {"notes": ["Without the coupling, neither edge is a threefold level that lies clear of the other bands, so no split-off energy is given."]}, "run_times": {"this_property": ["r²SCAN+SOC single point with band energies (18 atoms, 36 k-points, with a search for the band edges over many further k-points): 15 s on 16 vCPUs (AMD EPYC)."]}}